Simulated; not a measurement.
{"formula": "CrSe2", "space_group": "P6_3/mmc", "property": "a calculation that gave no result", "of": {"calculation": "the electrons' response", "settings": {"functional": "hse06"}}, "method": {"name": "the electrons' response in HSE06, for the crystal as relaxed in r²SCAN+rVV10", "program": "dft"}, "notes": ["The remaining notes are on the crystal's structure and ground state.", "Without a U, the gap in r²SCAN+rVV10 of a compound with moments on an open d shell can be several times too narrow.", "r²SCAN+rVV10 can choose the wrong magnetic order, or give one to a crystal that really has none."], "caution": "The crystal's structure or ground state is in some doubt; see the notes after the results.", "structure": {"cell": {"a": 3.3, "c": 12.868}, "sites": [["Cr", "2c", "1/3", "2/3", 0.25], ["Se", "4f", "1/3", "2/3", 0.628]], "relaxed_in": "r²SCAN+rVV10", "starting_structure": "a guess, made by putting other elements into another crystal's structure, and relaxing or resizing it with learned potentials"}, "ground_state": {"method": "r²SCAN+rVV10", "program": "dft", "energy_above_hull_meV_per_atom": 150, "magnetic_order": "antiferromagnetic", "kind_of_order_is_decided_in_this_method": false}, "notes_on_the_results": {"notes": ["It was stopped before it finished.", "The remaining notes are on the crystal's structure and ground state.", "Another structure of this formula, one from the Materials Project in space group P-3m1, lies 107 meV per atom below the crystal.", "The magnetic order is undecided, since the states that were compared may fill their orbitals differently.", "In its magnetic order, a distortion strains the crystal by up to 0.8% and shifts atoms by up to 0.05 Å, which is averaged out in the structure that is given."]}, "run_times": {"this_calculation": ["HSE06 single point (24 atoms, 18 k-points, spin-polarised): 77 s on 16 vCPUs (Intel Xeon).", "HSE06 DFPT permittivity and Born charges with their ground state, unfinished (24 atoms, 18 k-points, spin-polarised): 10 h on 32 vCPUs (Intel Xeon).", "Together these used 320 vCPU-hours."]}}